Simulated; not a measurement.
{"material": "amorphous SiO₂/largely crystalline HfO₂ with an oxide layer of 75% V and 25% Dy", "family": "dipole layers between amorphous silica and largely crystalline hafnia", "design": {"dopant": "V", "codopant": "Dy", "share": 25}, "added_cations_1e14_per_cm2": {"Dy": 1.81, "V": 5.44}, "method": "Learned potentials made this structure. NEP89 quenched the two films, and PET-MAD relaxed them, and then, with every mass set to 25 u, melted the middle of the stack at 5000 K, held it at 3200 K for 4.5 ps, cooled it to 1400 K in 9 ps and then to 100 K, and relaxed it. r²SCAN in our DFT code at 500 eV (PAW, Γ point, dipole correction) then relaxed it for up to 12 steps, towards 0.12 eV/Å. Atoms tagged 0 stayed where the potentials put them, and those tagged 2 moved as one body. The undoped stacks' and crystalline oxides' values were calculated beforehand in our DFT code, with the same PAW files. A threshold shift is the vacuum step of a blank, which is the same stack with a layer of HfO₂, less this stack's. The learned potential is poor for open 4f shells, so it melted Y in place of Dy, and only the DFT relaxation tells the two apart. There Dy is trivalent, with its 4f electrons held in the core, so their levels are left out of the gap.", "check_against_measurements": "This method missed its check: for six elements, differences between mean shifts were 0.32 V off, where 0.25 was allowed and predicting no change gives 0.44. That supports a large change's direction, and not its size. The other quantities are unchecked. Measured with Dy alone, in other stacks: about −0.25 V from a 1 nm cap, of which an unknown share reached the interface (Van Elshocht et al., Journal of Vacuum Science and Technology B 27, 209, 2009). No measured shift was compared for V.", "limits": "There is no silicon channel, gate metal or fixed charge, and the layer was put at the interface by hand. The potentials have no explicit long-range electrostatics. PET-MAD's energies favour large dipoles more than r²SCAN's do, so it probably exaggerates differences between layers. The slab's free faces can set its gap. The melt's height is fixed by an assumed volume for each oxide, which the added thickness mostly repeats.", "note": "This is one small glass. Its step scatters from glass to glass by 0.6 to 1.2 V, depending on the layer, so only the mean of many is a prediction. A state's shares are as our DFT code divides it among the atoms, and another division would give other shares.", "caution": "Some of these results are doubtful; see the notes after them.", "zero_of_the_shifts": "The blank only adds HfO₂ to HfO₂, which should shift nothing, yet its vacuum step lies 0.26 ± 0.05 V from that of the stack with no layer, for an unknown cause. So the zero of these shifts is unsure by about that much, and those from the blank were mostly more negative than the measured ones. This layer's mean shift is negative from the blank and positive from the stack with no layer, so the calculation doesn't show which way it moves a threshold.", "threshold_shift_of_all_cells_V": {"mean": -0.246, "standard_error": 0.07, "cells": 124, "mean_from_the_stack_with_no_layer": 0.017}, "left_out_of_the_mean_because": "the gap was under 0.2 eV", "r2SCAN": {"vacuum_step_hafnia_less_silica_eV": -3.739, "slab_gap_eV": 0.042, "highest_filled_state_shares": {"O": 0.96, "Si": 0.04, "Hf": 0.0, "V": 0.0, "Dy": 0.0}, "lowest_empty_state_shares": {"O": 0.21, "Si": 0.0, "Hf": 0.03, "V": 0.76, "Dy": 0.0}, "threshold_shift_V": 2.037, "largest_force_left_eV_per_angstrom": 0.033, "dopants": {"Dy": {"effective_coordination_number": 4.77, "oxygen_bond_angstrom": 2.207, "share_of_its_oxygens_on_Si": 0.5, "share_of_its_oxygens_on_Hf": 0.1}, "V": {"effective_coordination_number": 3.87, "oxygen_bond_angstrom": 1.721, "share_of_its_oxygens_on_Si": 0.04, "share_of_its_oxygens_on_Hf": 0.57}}, "Si_O_Si_bridges": 46, "oxygens_on_one_Si": 5, "O_O_bonds": 0}, "structure_from_the_learned_potentials": {"cell_angstrom": [10.5, 10.5, 30.0], "elements": "O O O O O Si Si Si Si O Si Si O O O O O O O O Si Si O O Si Si O O O O Si O O Si Si O O Si O O Si Si Si Si O Si O O O O O O Si Si O O O Si O O O O O Si O O O O O Si O O Hf O Hf Hf Hf Hf O O O O O O O O O O O Hf O O O O O O O O O O O O O O Hf Hf Hf O O O O O Hf Hf Hf O O O O O Hf Hf Hf Hf Hf Hf O Hf O Hf Hf O O O O O Hf Hf O O Hf O O O O V Dy V O O O O V O V O V O O O Dy O O O O O O V O O", "tags": "01101001111001001110010101100011110000111111101110000111000000000011100122111121112121122122212112121221121221212121121212212222112211112122211211111111111111111111111111", "positions_angstrom": [[1.5, 6.109, 8.754], [7.972, 3.072, 13.138], [0.1, 1.784, 11.721], [9.453, 1.032, 5.427], [9.842, 7.857, 13.366], [4.208, 8.184, 6.432], [9.647, 2.476, 6.222], [8.577, 8.838, 13.238], [1.882, 8.893, 10.65], [0.849, 9.892, 11.406], [8.045, 5.111, 9.502], [3.072, 6.487, 8.62], [7.533, 4.379, 8.123], [9.265, 3.054, 20.068], [8.498, 3.562, 5.808], [2.8, 2.696, 7.746], [2.154, 1.66, 10.004], [9.538, 5.582, 9.262], [3.3, 9.533, 10.223], [9.347, 2.106, 7.785], [7.524, 4.675, 6.537], [10.162, 6.608, 12.341], [7.769, 8.031, 7.865], [8.134, 9.508, 14.676], [6.704, 9.218, 7.895], [0.149, 6.911, 9.168], [7.522, 8.019, 12.333], [3.265, 4.152, 5.661], [8.193, 6.123, 6.152], [9.105, 8.671, 5.625], [1.723, 2.101, 11.514], [3.507, 5.557, 12.703], [9.224, 0.421, 9.93], [7.91, 4.356, 12.224], [9.963, 10.041, 5.938], [0.976, 9.902, 5.419], [5.645, 8.907, 6.71], [2.952, 1.328, 8.61], [5.268, 0.244, 11.472], [1.015, 5.963, 12.895], [6.619, 6.832, 11.663], [3.658, 6.854, 11.634], [10.053, 0.314, 11.294], [2.037, 4.76, 12.906], [10.262, 7.171, 10.862], [2.338, 2.895, 6.189], [4.9, 3.218, 13.473], [3.676, 6.388, 10.114], [7.129, 6.358, 10.19], [3.351, 7.867, 7.785], [0.69, 3.065, 6.057], [9.98, 10.101, 7.56], [4.397, 5.188, 6.3], [4.789, 10.169, 10.05], [5.88, 9.185, 9.328], [5.138, 7.45, 11.852], [5.934, 4.643, 6.097], [2.359, 10.478, 6.034], [3.961, 5.355, 7.868], [3.424, 9.337, 5.612], [2.252, 0.192, 7.666], [2.692, 1.472, 5.439], [4.458, 0.77, 8.874], [8.807, 7.499, 6.758], [10.143, 7.243, 7.622], [4.354, 6.725, 5.685], [1.101, 8.376, 9.366], [7.91, 3.957, 10.658], [1.865, 3.722, 11.694], [9.003, 0.622, 8.342], [7.481, 0.161, 7.912], [2.445, 7.89, 11.853], [3.931, 4.962, 24.153], [5.081, 3.211, 24.577], [8.275, 8.48, 20.456], [5.663, 3.373, 19.072], [7.978, 9.084, 16.734], [0.433, 9.907, 18.778], [10.331, 3.221, 24.581], [1.539, 10.128, 20.809], [4.062, 6.697, 20.723], [1.558, 3.264, 20.857], [2.639, 3.219, 24.528], [0.325, 3.602, 16.966], [5.402, 4.962, 22.763], [9.744, 8.051, 19.018], [9.76, 5.304, 19.053], [5.4, 8.464, 22.761], [10.328, 10.22, 24.576], [5.58, 10.131, 19.173], [7.886, 10.218, 24.527], [7.928, 8.468, 22.569], [5.402, 1.466, 22.758], [2.507, 2.221, 16.313], [2.636, 10.216, 24.524], [4.019, 4.897, 15.249], [5.587, 6.684, 17.164], [2.68, 1.471, 22.569], [6.344, 10.323, 17.09], [2.678, 8.47, 22.564], [9.301, 10.359, 20.138], [5.078, 10.214, 24.574], [5.076, 6.712, 24.576], [8.123, 1.824, 16.43], [5.537, 6.693, 19.167], [1.266, 10.221, 23.051], [2.742, 1.363, 20.381], [7.929, 4.967, 22.572], [10.327, 6.717, 24.577], [9.464, 6.724, 20.968], [7.884, 6.721, 24.527], [4.098, 10.298, 20.662], [6.52, 3.215, 23.052], [8.085, 1.442, 20.509], [1.27, 3.221, 23.053], [8.062, 7.18, 16.2], [6.898, 6.766, 20.819], [7.931, 1.47, 22.57], [6.836, 10.109, 20.905], [7.888, 3.218, 24.528], [3.025, 4.918, 20.444], [3.929, 8.464, 24.15], [9.179, 8.467, 24.155], [8.228, 4.978, 20.458], [6.516, 6.714, 23.052], [9.182, 4.967, 24.156], [2.635, 6.719, 24.52], [3.934, 1.464, 24.152], [1.506, 6.683, 20.98], [0.46, 3.485, 19.011], [6.517, 10.216, 23.051], [0.15, 8.47, 22.765], [4.048, 2.971, 20.298], [6.848, 3.306, 20.925], [7.091, 8.552, 18.786], [1.58, 8.148, 19.038], [9.183, 1.47, 24.156], [3.005, 8.468, 20.461], [0.152, 1.473, 22.765], [2.68, 4.964, 22.567], [1.265, 6.718, 23.048], [4.42, 4.997, 18.938], [6.95, 4.974, 18.942], [0.15, 4.968, 22.763], [6.659, 1.476, 19.131], [6.51, 1.508, 16.406], [8.579, 1.416, 14.186], [1.128, 2.978, 15.59], [6.592, 4.65, 15.277], [0.139, 1.86, 14.902], [5.755, 6.921, 14.539], [8.998, 10.299, 12.486], [5.126, 4.745, 14.127], [9.079, 5.426, 12.531], [3.05, 0.618, 16.836], [1.747, 4.03, 14.344], [0.261, 6.704, 19.651], [1.634, 5.18, 19.036], [1.168, 1.5, 18.98], [3.922, 0.119, 15.537], [4.518, 1.013, 13.298], [6.33, 1.28, 14.735], [5.556, 2.748, 17.134], [2.586, 1.392, 12.645], [9.558, 9.979, 17.332], [1.787, 10.068, 17.152], [6.568, 5.362, 12.495], [6.567, 6.319, 15.82], [4.464, 8.451, 18.969], [3.922, 0.811, 18.388]]}, "structure_after_r2SCAN": {"cell_angstrom": [10.5, 10.5, 30.0], "elements": "O O O O O Si Si Si Si O Si Si O O O O O O O O Si Si O O Si Si O O O O Si O O Si Si O O Si O O Si Si Si Si O Si O O O O O O Si Si O O O Si O O O O O Si O O O O O Si O O Hf O Hf Hf Hf Hf O O O O O O O O O O O Hf O O O O O O O O O O O O O O Hf Hf Hf O O O O O Hf Hf Hf O O O O O Hf Hf Hf Hf Hf Hf O Hf O Hf Hf O O O O O Hf Hf O O Hf O O O O V Dy V O O O O V O V O V O O O Dy O O O O O O V O O", "tags": "01101001111001001110010101100011110000111111101110000111000000000011100122111121112121122122212112121221121221212121121212212222112211112122211211111111111111111111111111", "positions_angstrom": [[1.5, 6.109, 8.754], [8.042, 3.03, 13.084], [0.14, 1.736, 11.762], [9.453, 1.032, 5.427], [9.928, 7.808, 13.331], [4.208, 8.184, 6.432], [9.647, 2.476, 6.222], [8.665, 8.774, 13.147], [1.936, 8.857, 10.646], [0.93, 9.872, 11.416], [8.075, 5.094, 9.475], [3.072, 6.487, 8.62], [7.533, 4.379, 8.123], [9.614, 2.708, 19.874], [8.498, 3.562, 5.808], [2.8, 2.696, 7.746], [2.158, 1.607, 10.017], [9.561, 5.57, 9.231], [3.359, 9.486, 10.252], [9.347, 2.106, 7.785], [7.524, 4.675, 6.537], [10.232, 6.539, 12.336], [7.769, 8.031, 7.865], [8.264, 9.436, 14.59], [6.704, 9.218, 7.895], [0.159, 6.904, 9.155], [7.581, 7.962, 12.286], [3.265, 4.152, 5.661], [8.193, 6.123, 6.152], [9.105, 8.671, 5.625], [1.766, 2.071, 11.519], [3.584, 5.506, 12.678], [9.274, 0.424, 9.919], [7.974, 4.322, 12.188], [9.963, 10.041, 5.938], [0.976, 9.902, 5.419], [5.645, 8.907, 6.71], [2.952, 1.328, 8.61], [5.336, 0.257, 11.422], [1.071, 5.887, 12.924], [6.656, 6.792, 11.618], [3.704, 6.821, 11.614], [10.132, 0.275, 11.246], [2.118, 4.71, 12.866], [10.3, 7.099, 10.858], [2.338, 2.895, 6.189], [4.961, 3.155, 13.396], [3.699, 6.355, 10.104], [7.158, 6.337, 10.149], [3.351, 7.867, 7.785], [0.69, 3.065, 6.057], [9.98, 10.101, 7.56], [4.397, 5.188, 6.3], [4.819, 10.164, 10.021], [5.896, 9.16, 9.329], [5.182, 7.41, 11.845], [5.934, 4.643, 6.097], [2.359, 10.478, 6.034], [3.961, 5.355, 7.868], [3.424, 9.337, 5.612], [2.252, 0.192, 7.666], [2.692, 1.472, 5.439], [4.458, 0.77, 8.874], [8.807, 7.499, 6.758], [10.143, 7.243, 7.622], [4.354, 6.725, 5.685], [1.103, 8.372, 9.384], [7.997, 3.938, 10.627], [1.903, 3.697, 11.648], [9.003, 0.622, 8.342], [7.481, 0.161, 7.912], [2.468, 7.826, 11.846], [4.331, 4.618, 23.952], [5.481, 2.867, 24.377], [8.636, 8.162, 20.246], [6.009, 3.055, 18.901], [8.249, 8.849, 16.558], [0.755, 9.572, 18.55], [10.731, 2.876, 24.381], [1.903, 9.788, 20.611], [4.412, 6.365, 20.549], [1.924, 2.917, 20.666], [3.039, 2.874, 24.328], [0.605, 3.285, 16.822], [5.801, 4.618, 22.563], [10.078, 7.723, 18.813], [10.11, 4.965, 18.87], [5.8, 8.12, 22.561], [10.727, 9.875, 24.376], [5.902, 9.811, 18.986], [8.285, 9.874, 24.326], [8.327, 8.123, 22.369], [5.802, 1.121, 22.558], [2.778, 1.894, 16.079], [3.036, 9.871, 24.324], [4.167, 4.843, 15.216], [5.906, 6.428, 17.042], [3.08, 1.126, 22.368], [6.587, 10.045, 16.916], [3.078, 8.125, 22.364], [9.659, 10.031, 19.968], [5.478, 9.87, 24.373], [5.476, 6.368, 24.376], [8.347, 1.602, 16.265], [5.882, 6.369, 19.008], [1.666, 9.876, 22.85], [3.093, 1.02, 20.158], [8.329, 4.622, 22.371], [10.727, 6.372, 24.377], [9.844, 6.402, 20.771], [8.284, 6.376, 24.327], [4.453, 9.974, 20.489], [6.919, 2.87, 22.851], [8.429, 1.103, 20.304], [1.669, 2.876, 22.853], [8.349, 6.974, 15.971], [7.276, 6.436, 20.632], [8.331, 1.126, 22.37], [7.195, 9.786, 20.72], [8.288, 2.874, 24.328], [3.378, 4.578, 20.244], [4.328, 8.119, 23.949], [9.579, 8.123, 23.954], [8.594, 4.644, 20.248], [6.915, 6.37, 22.852], [9.582, 4.622, 23.955], [3.034, 6.375, 24.32], [4.334, 1.12, 23.952], [1.879, 6.349, 20.782], [0.801, 3.145, 18.826], [6.917, 9.871, 22.851], [0.55, 8.125, 22.564], [4.399, 2.63, 20.108], [7.219, 2.968, 20.739], [7.423, 8.268, 18.608], [1.912, 7.798, 18.843], [9.582, 1.125, 23.956], [3.35, 8.135, 20.258], [0.552, 1.129, 22.565], [3.08, 4.62, 22.366], [1.664, 6.374, 22.848], [4.775, 4.674, 18.773], [7.306, 4.641, 18.756], [0.55, 4.624, 22.562], [6.989, 1.152, 18.94], [6.737, 1.244, 16.243], [8.762, 1.353, 14.007], [1.391, 2.721, 15.416], [6.75, 4.52, 15.081], [0.352, 1.673, 14.713], [5.929, 6.853, 14.456], [9.056, 10.219, 12.394], [5.189, 4.687, 14.02], [9.125, 5.389, 12.566], [3.313, 0.306, 16.654], [1.925, 3.935, 14.298], [0.63, 6.372, 19.449], [1.98, 4.841, 18.848], [1.504, 1.162, 18.778], [4.207, -0.186, 15.378], [4.607, 0.968, 13.237], [6.514, 1.136, 14.58], [5.778, 2.47, 16.984], [2.642, 1.411, 12.675], [9.833, 9.728, 17.191], [2.061, 9.728, 16.923], [6.615, 5.311, 12.43], [6.816, 6.156, 15.63], [4.801, 8.125, 18.805], [4.19, 0.468, 18.22]]}, "notes_on_the_results": {"known_limit": "Where our DFT code holds a lanthanide's 4f shell in the core, it uses pslibrary's PAW files with an added f projector. That projector was set by agreement with VASP, so a repeat in VASP isn't wholly independent. "}, "run_times": ["melt and quench of 2 cells with the learned potential PET-MAD, 64 runs (170 atoms): 2,067 to 5,485 s each on 4 vCPUs (AMD EPYC, Intel Xeon).", "r²SCAN relaxation in our DFT code, 127 runs (170 atoms): 118 to 1,572 s each on 16 vCPUs (AMD EPYC, Intel Xeon).", "HSE06 single point in our DFT code, 4 runs (170 atoms): 917 to 1,765 s each on 16 vCPUs (AMD EPYC, Intel Xeon)."]}